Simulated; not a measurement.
{"series": "Ions by the loss of L from WCl5L (L neutral), in the gas", "what_changes": "the ligand L", "about": "These values are gathered from the members' own records, and the series may have further members that aren't given here. A pair of members is compared in the methods that have both. The methods disagree on it if two put it in opposite orders, each by more than any stated margin, and it's otherwise too close to tell if one is within that margin. Signs are counted likewise. A percentage is null where the mean size is within the margin. Agreement between methods doesn't show that they're right.", "quantities": [{"quantity": "the threshold at 0 K of dissociative ionisation, in eV", "methods_and_checks": ["A threshold is the least energy that an electron has to bring for the parts at rest, with no barrier or resonance calculated, and a negative one means that the step gives out energy. Single points in PySCF, in a triple-zeta basis with diffuse functions (quadruple zeta for CCSD(T)), on ωB97X-D3(BJ) structures, with a shared spin–orbit shift and, unless the value is vertical, zero-point energy. A member may never have been made. Each ion has the lowest form that any start reached. Other isomers weren't searched for, and may lie lower. The check that follows covers only the members that are marked as within it. On 16 measured thresholds of dissociative ionisation (of halomethanes, three hydrides and three carbonyls), ωB97M-V is off by a mean of 0.25 eV (2.1%), which passes the limit of 3% that was set beforehand, as do its trends."], "members": [{"member": "e⁻ + WCl5(C2H4) → WCl5⁺ + C2H4 + 2 e⁻ (L = C2H4, ethylene)", "ωB97M-V": 9.15, "PBE0-D3(BJ)": 8.91, "r²SCAN-D4": 8.67, "B2GP-PLYP-D3(BJ)": 8.81}, {"member": "e⁻ + WCl5(PMe3) → WCl5⁺ + PMe3 + 2 e⁻ (L = PMe3, trimethylphosphine)", "ωB97M-V": 10.35, "PBE0-D3(BJ)": 10.19, "r²SCAN-D4": 9.85, "B2GP-PLYP-D3(BJ)": 10.15}, {"member": "e⁻ + WCl5(AsH3) → WCl5⁺ + AsH3 + 2 e⁻ (L = AsH3, arsine)", "ωB97M-V": 9.3, "PBE0-D3(BJ)": 9.11, "r²SCAN-D4": 8.78, "B2GP-PLYP-D3(BJ)": 9.11}, {"member": "e⁻ + WCl5(NHMe2) → WCl5⁺ + HNMe2 + 2 e⁻ (L = NHMe2, dimethylamine)", "note": "ωB97M-V lies 0.32 eV outside the other functionals' range for this value, so the main value is unsure. In smaller compounds of transition metals where it did so, CCSD(T) usually lay towards the others.", "ωB97M-V": 10.19, "PBE0-D3(BJ)": 9.87, "r²SCAN-D4": 9.62, "B2GP-PLYP-D3(BJ)": 9.85}, {"member": "e⁻ + WCl5(NMe3) → WCl5⁺ + NMe3 + 2 e⁻ (L = NMe3, trimethylamine)", "ωB97M-V": 9.93, "PBE0-D3(BJ)": 9.58, "r²SCAN-D4": 9.33, "B2GP-PLYP-D3(BJ)": 9.63}, {"member": "e⁻ + WCl5(py) → WCl5⁺ + pyridine + 2 e⁻ (L = py, pyridine)", "ωB97M-V": 10.13, "PBE0-D3(BJ)": 9.85, "r²SCAN-D4": 9.61, "B2GP-PLYP-D3(BJ)": 9.85}, {"member": "e⁻ + WCl5(NCMe) → WCl5⁺ + MeCN + 2 e⁻ (L = NCMe, acetonitrile)", "ωB97M-V": 9.63, "PBE0-D3(BJ)": 9.4, "r²SCAN-D4": 9.19, "B2GP-PLYP-D3(BJ)": 9.32}, {"member": "e⁻ + WCl5(OH2) → WCl5⁺ + H2O + 2 e⁻ (L = OH2, aqua)", "note": "ωB97M-V lies 0.33 eV outside the other functionals' range for this value, so the main value is unsure. In smaller compounds of transition metals where it did so, CCSD(T) usually lay towards the others.", "ωB97M-V": 9.46, "PBE0-D3(BJ)": 9.14, "r²SCAN-D4": 8.96, "B2GP-PLYP-D3(BJ)": 9.02}, {"member": "e⁻ + WCl5(OMe2) → WCl5⁺ + Me2O + 2 e⁻ (L = OMe2, dimethyl ether)", "note": "ωB97M-V lies 0.36 eV outside the other functionals' range for this value, so the main value is unsure. In smaller compounds of transition metals where it did so, CCSD(T) usually lay towards the others.", "ωB97M-V": 9.67, "PBE0-D3(BJ)": 9.31, "r²SCAN-D4": 9.12, "B2GP-PLYP-D3(BJ)": 9.31}, {"member": "e⁻ + WCl5(thf) → WCl5⁺ + THF + 2 e⁻ (L = thf, tetrahydrofuran)", "note": "ωB97M-V lies 0.33 eV outside the other functionals' range for this value, so the main value is unsure. In smaller compounds of transition metals where it did so, CCSD(T) usually lay towards the others.", "ωB97M-V": 9.92, "PBE0-D3(BJ)": 9.57, "r²SCAN-D4": 9.38, "B2GP-PLYP-D3(BJ)": 9.59}, {"member": "e⁻ + WCl5(SMe2) → WCl5⁺ + Me2S + 2 e⁻ (L = SMe2, dimethyl sulfide)", "ωB97M-V": 9.79, "PBE0-D3(BJ)": 9.58, "r²SCAN-D4": 9.3, "B2GP-PLYP-D3(BJ)": 9.54}], "agreement": {"margin": 0.05, "all methods": {"on_each_member's_sign": {"agree": 11, "disagree": 0}, "on_each_pair's_order": {"agree": 49, "disagree": 1, "too_close_to_tell": 5}}, "PBE0-D3(BJ) against ωB97M-V": {"on_each_member's_sign": {"agree": 11, "disagree": 0}, "on_each_pair's_order": {"agree": 49, "disagree": 0, "too_close_to_tell": 6}, "mean_difference": -0.274, "mean_absolute_difference_as_percent_of_the_mean_size": 2.8, "mean_absolute_difference_in_changes_between_members_as_percent_of_their_mean_size": 18.7}, "r²SCAN-D4 against ωB97M-V": {"on_each_member's_sign": {"agree": 11, "disagree": 0}, "on_each_pair's_order": {"agree": 51, "disagree": 0, "too_close_to_tell": 4}, "mean_difference": -0.519, "mean_absolute_difference_as_percent_of_the_mean_size": 5.3, "mean_absolute_difference_in_changes_between_members_as_percent_of_their_mean_size": 11.6}, "B2GP-PLYP-D3(BJ) against ωB97M-V": {"on_each_member's_sign": {"agree": 11, "disagree": 0}, "on_each_pair's_order": {"agree": 50, "disagree": 1, "too_close_to_tell": 4}, "mean_difference": -0.304, "mean_absolute_difference_as_percent_of_the_mean_size": 3.1, "mean_absolute_difference_in_changes_between_members_as_percent_of_their_mean_size": 18.6}}}, {"quantity": "the threshold at 0 K of dissociative attachment, with the electron on what remains, in eV", "methods_and_checks": ["A threshold is the least energy that an electron has to bring for the parts at rest, with no barrier or resonance calculated, and a negative one means that the step gives out energy. Single points in PySCF, in a triple-zeta basis with diffuse functions (quadruple zeta for CCSD(T)), on ωB97X-D3(BJ) structures, with a shared spin–orbit shift and, unless the value is vertical, zero-point energy. A member may never have been made. Each ion has the lowest form that any start reached. Other isomers weren't searched for, and may lie lower. Thresholds of attachment aren't checked against measurements."], "members": [{"member": "e⁻ + WCl5(C2H4) → WCl5⁻ + C2H4 (L = C2H4, ethylene)", "note": "ωB97M-V lies 0.31 eV outside the other functionals' range for this value, so the main value is unsure. In smaller compounds of transition metals where it did so, CCSD(T) usually lay towards the others.", "ωB97M-V": -3.24, "PBE0-D3(BJ)": -2.94, "r²SCAN-D4": -2.78, "B2GP-PLYP-D3(BJ)": -2.87}, {"member": "e⁻ + WCl5(PMe3) → WCl5⁻ + PMe3 (L = PMe3, trimethylphosphine)", "note": "ωB97M-V lies 0.38 eV outside the other functionals' range for this value, so the main value is unsure. In smaller compounds of transition metals where it did so, CCSD(T) usually lay towards the others.", "ωB97M-V": -2.04, "PBE0-D3(BJ)": -1.66, "r²SCAN-D4": -1.6, "B2GP-PLYP-D3(BJ)": -1.53}, {"member": "e⁻ + WCl5(AsH3) → WCl5⁻ + AsH3 (L = AsH3, arsine)", "note": "ωB97M-V lies 0.37 eV outside the other functionals' range for this value, so the main value is unsure. In smaller compounds of transition metals where it did so, CCSD(T) usually lay towards the others.", "ωB97M-V": -3.1, "PBE0-D3(BJ)": -2.73, "r²SCAN-D4": -2.67, "B2GP-PLYP-D3(BJ)": -2.57}, {"member": "e⁻ + WCl5(NHMe2) → WCl5⁻ + HNMe2 (L = NHMe2, dimethylamine)", "ωB97M-V": -2.21, "PBE0-D3(BJ)": -1.98, "r²SCAN-D4": -1.83, "B2GP-PLYP-D3(BJ)": -1.82}, {"member": "e⁻ + WCl5(NMe3) → WCl5⁻ + NMe3 (L = NMe3, trimethylamine)", "ωB97M-V": -2.47, "PBE0-D3(BJ)": -2.26, "r²SCAN-D4": -2.13, "B2GP-PLYP-D3(BJ)": -2.05}, {"member": "e⁻ + WCl5(py) → WCl5⁻ + pyridine (L = py, pyridine)", "ωB97M-V": -2.27, "PBE0-D3(BJ)": -1.99, "r²SCAN-D4": -1.84, "B2GP-PLYP-D3(BJ)": -1.82}, {"member": "e⁻ + WCl5(NCMe) → WCl5⁻ + MeCN (L = NCMe, acetonitrile)", "note": "ωB97M-V lies 0.32 eV outside the other functionals' range for this value, so the main value is unsure. In smaller compounds of transition metals where it did so, CCSD(T) usually lay towards the others.", "ωB97M-V": -2.76, "PBE0-D3(BJ)": -2.45, "r²SCAN-D4": -2.27, "B2GP-PLYP-D3(BJ)": -2.36}, {"member": "e⁻ + WCl5(OH2) → WCl5⁻ + H2O (L = OH2, aqua)", "ωB97M-V": -2.93, "PBE0-D3(BJ)": -2.71, "r²SCAN-D4": -2.49, "B2GP-PLYP-D3(BJ)": -2.65}, {"member": "e⁻ + WCl5(OMe2) → WCl5⁻ + Me2O (L = OMe2, dimethyl ether)", "ωB97M-V": -2.73, "PBE0-D3(BJ)": -2.54, "r²SCAN-D4": -2.33, "B2GP-PLYP-D3(BJ)": -2.37}, {"member": "e⁻ + WCl5(thf) → WCl5⁻ + THF (L = thf, tetrahydrofuran)", "ωB97M-V": -2.48, "PBE0-D3(BJ)": -2.27, "r²SCAN-D4": -2.07, "B2GP-PLYP-D3(BJ)": -2.09}, {"member": "e⁻ + WCl5(SMe2) → WCl5⁻ + Me2S (L = SMe2, dimethyl sulfide)", "note": "ωB97M-V lies 0.34 eV outside the other functionals' range for this value, so the main value is unsure. In smaller compounds of transition metals where it did so, CCSD(T) usually lay towards the others.", "ωB97M-V": -2.61, "PBE0-D3(BJ)": -2.27, "r²SCAN-D4": -2.16, "B2GP-PLYP-D3(BJ)": -2.14}], "agreement": {"margin": 0.05, "all methods": {"on_each_member's_sign": {"agree": 11, "disagree": 0}, "on_each_pair's_order": {"agree": 49, "disagree": 1, "too_close_to_tell": 5}}, "PBE0-D3(BJ) against ωB97M-V": {"on_each_member's_sign": {"agree": 11, "disagree": 0}, "on_each_pair's_order": {"agree": 49, "disagree": 0, "too_close_to_tell": 6}, "mean_difference": 0.276, "mean_absolute_difference_as_percent_of_the_mean_size": 10.5, "mean_absolute_difference_in_changes_between_members_as_percent_of_their_mean_size": 18.0}, "r²SCAN-D4 against ωB97M-V": {"on_each_member's_sign": {"agree": 11, "disagree": 0}, "on_each_pair's_order": {"agree": 51, "disagree": 0, "too_close_to_tell": 4}, "mean_difference": 0.425, "mean_absolute_difference_as_percent_of_the_mean_size": 16.2, "mean_absolute_difference_in_changes_between_members_as_percent_of_their_mean_size": 10.4}, "B2GP-PLYP-D3(BJ) against ωB97M-V": {"on_each_member's_sign": {"agree": 11, "disagree": 0}, "on_each_pair's_order": {"agree": 50, "disagree": 1, "too_close_to_tell": 4}, "mean_difference": 0.415, "mean_absolute_difference_as_percent_of_the_mean_size": 15.8, "mean_absolute_difference_in_changes_between_members_as_percent_of_their_mean_size": 18.6}}}]}